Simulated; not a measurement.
{"formula": "Li4FeCrO6", "space_group": "P1", "property": "refractive index and optical absorption", "method": {"name": "r²SCAN+U by independent particles, moved to HSE06's gap, without excitons, local fields, phonons or spin–orbit coupling", "program": "dft", "known_error": "We have no test on magnets, and in our tests on 54 other crystals with direct gaps over 1.2 eV, it missed the refractive index measured below the gap by 3% on average."}, "notes": ["The onsets share the error of HSE06's gap. In our tests on 44 magnetic insulators of 3d metals, HSE06 missed the measured gap, mostly an edge of absorption, by 0.7 eV on average, and was usually too wide.", "The remaining notes are on the crystal's structure and ground state.", "In our tests on oxides, the gap in r²SCAN with a U missed measured ones by 0.5 eV on average, and was about as often too wide as too narrow.", "r²SCAN+U can choose the wrong magnetic order, or give one to a crystal that really has none.", "With a U, an order of the d orbitals can distort a crystal far more than it really does."], "caution": "Some of these results are doubtful; see the notes after them.", "structure": {"cell": {"a": 4.913, "b": 4.956, "c": 5.013, "alpha": 71.01, "beta": 79.56, "gamma": 61.85}, "sites": [["Li", "1a", 0, 0, 0], ["Li", "1a", 0.002, 0.5042, 0.5076], ["Li", "1a", 0.3189, 0.337, 0.0123], ["Li", "1a", 0.6732, 0.66, 0.0052], ["Fe", "1a", 0.3323, 0.8358, 0.5053], ["Cr", "1a", 0.6726, 0.1802, 0.5076], ["O", "1a", 0.0068, 0.776, 0.7315], ["O", "1a", 0.3565, 0.5739, 0.2873], ["O", "1a", 0.3582, 0.0614, 0.7299], ["O", "1a", 0.637, 0.929, 0.2852], ["O", "1a", 0.6576, 0.3947, 0.7433], ["O", "1a", 0.9808, 0.2323, 0.2659]], "relaxed_in": "r²SCAN+U (U = 2.5 eV on Fe and 1 eV on Cr)", "starting_structure": "a calculated one from the Open Quantum Materials Database"}, "values": {"refractive_index_at_long_wavelengths": 2.3, "electronic_permittivity": 5.28, "refractive_index_at_589_nm": 2.56, "refractive_index_at_589_nm_by_polarisation": {"at 49° from c": 2.22, "at 46° from c": 2.66, "at 19° from b": 2.78}, "birefringence_at_long_wavelengths": 0.411, "birefringence_at_589_nm": 0.567, "abbe_number": null, "onset_of_direct_absorption_at_1_per_μm_eV": 2.35, "onset_above_band_gap_eV": 0.09, "onset_of_direct_absorption_at_10_per_μm_eV": 2.43, "direct_absorption_at_589_nm_per_μm": 0, "efficiency_of_an_ideal_solar_cell_0.5_μm_thick_by_direct_absorption_percent": 14.5}, "ground_state": {"method": "r²SCAN+U", "program": "dft", "energy_above_hull_meV_per_atom": 50, "magnetic_order": "antiferromagnetic"}, "notes_on_the_results": {"notes": ["Every transition is moved up by 1.27 eV, which makes the least direct gap 2.35 eV, as in HSE06. The band gap in HSE06 is 2.27 eV, and without phonons nothing is absorbed between the two.", "The transition across r²SCAN+U's least direct gap is weak: its Kane energy 2|p|²/m is 0.04 eV, as a mean over polarisations. No transition at that point up to 3.0 eV higher has a mean Kane energy of 1 eV. But absorption is strong just above that gap, so the transition across the least direct gap doesn't describe the edge.", "The polarisations' onsets lie close together: their spread, from where one reaches 1 per μm to where all do, is 0.05 eV.", "Up to 9 eV, the mean ε₂, smoothed by 0.1 eV, has 6 peaks, of which the lowest in energy and the most prominent are 2.6 at 2.5 eV, 4.9 at 4.1 eV, 4.4 at 4.7 eV and 5.8 at 6.5 eV.", "The mean index doesn't rise from 656 nm to 486, where it is 2.48 and 2.24, so it has no Abbe number.", "Sunlight (AM1.5G) offers 9.5 mA/cm² above the band gap of 2.27 eV, of which a film 500 nm thick on a mirror, with no reflection at its front, absorbs 8.0 by direct transitions. With only the radiative loss of a perfect absorber with that gap, a film's efficiency would be 14.5%. That is as uncertain as the absorption near the edge.", "The shift exceeds the gap that it corrects, so the strength of the absorption near the edge is uncertain. Where that absorption is strong, the index is uncertain too, even at long wavelengths. In a magnet one shift for all transitions is crude, and those within an ion's own shell, which colour many such crystals, are missing.", "The remaining notes are on the crystal's structure and ground state.", "The crystal's relaxation began in space group C2 with 12 atoms in the primitive cell, and didn't keep that symmetry."]}, "run_times": {"this_property": ["HSE06 single point with band energies (24 atoms, 40 k-points, bands at 6 k-points, spin-polarised): 92 s on 16 vCPUs (Intel Xeon).", "r²SCAN+U single point with independent-particle optics (24 atoms, 256 k-points, 152 bands, k·p interpolation between the k-points, spin-polarised): 5.0 min on 16 vCPUs (Intel Xeon).", "r²SCAN+U single point with independent-particle optics (24 atoms, 256 k-points, 1 k-point for the optics, 49 empty bands, spin-polarised): 4.1 min on 16 vCPUs (Intel Xeon).", "Together these used 2.8 vCPU-hours."]}}